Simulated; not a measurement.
{"formula": "Mo5Al22", "space_group": "Fdd2", "property": "pair of antisites", "of": {"defect": "Al and Mo on each other's sites", "charge": 0}, "method": {"name": "r²SCAN supercell, relaxed in a fixed cell", "program": "dft", "known_error": "It wasn't checked against measurement; in seven tests a larger cell changed it by up to 0.34 eV, and may change it by more where the two atoms aren't neighbours or leave their sites."}, "notes": ["Two nearby atoms of unlike elements, from among Al and Mo, were exchanged in a supercell of 162 atoms that repeats every 8.7 Å, and all atoms were relaxed in the fixed cell.", "An element's sites are numbered in the order in which the structure lists them."], "values": {"energy_to_exchange_two_nearby_atoms_eV": 1.68}, "structure": {"cell": {"a": 9.147, "b": 73.175, "c": 4.901}, "sites": [["Mo", "8a", 0, 0, 0], ["Mo", "16b", 0.0325, 0.141, 0.7692], ["Mo", "16b", 0.1083, 0.3048, 0.7514], ["Al", "16b", 0.0034, 0.3415, 0.7564], ["Al", "16b", 0.0155, 0.104, 0.8209], ["Al", "16b", 0.0221, 0.2411, 0.5786], ["Al", "16b", 0.0295, 0.4162, 0.8406], ["Al", "16b", 0.0401, 0.0188, 0.4983], ["Al", "16b", 0.0406, 0.1221, 0.2985], ["Al", "16b", 0.069, 0.3242, 0.2456], ["Al", "16b", 0.0726, 0.2222, 0.0923], ["Al", "16b", 0.085, 0.4354, 0.3281], ["Al", "16b", 0.1022, 0.0367, 0.0004], ["Al", "16b", 0.1203, 0.203, 0.5792]], "relaxed_in": "r²SCAN", "starting_structure": "a calculated one from the Materials Project"}, "ground_state": {"method": "r²SCAN", "program": "dft", "energy_above_hull_meV_per_atom": 7, "magnetic_order": "none"}, "notes_on_the_results": {"notes": ["The cheapest pair is Al4–Mo2 (2.67 Å), whose exchange takes 1.68 eV.", "The mean distance to the atoms that were nearest to each site goes from 2.80 to 2.77 Å with Mo on Al4's site (11 Al and 1 Mo, which end at 2.56 to 3.19 Å) and from 2.72 to 2.79 Å with Al on Mo2's site (9 Al and 1 Mo, which end at 2.69 to 3.05 Å).", "A learned potential (PET-OMat) gave DFT its first guesses, and found no other low minimum by pushing the atoms around this pair, leaving aside any in which it goes back. Also relaxed: Al8–Mo3 (2.69 Å), 0.43 eV higher; Al7–Mo2 (2.72 Å), 0.64 eV higher; Al11–Mo3 (2.68 Å), 0.68 eV higher; Al5–Mo3 (2.80 Å), 0.70 eV higher; Al9–Mo3 (2.71 Å), 0.70 eV higher; Al9–Mo3 (2.73 Å), 0.73 eV higher; Al3–Mo1 (2.71 Å), 0.77 eV higher; Al8–Mo1 (2.72 Å), 0.80 eV higher; Al10–Mo3 (2.81 Å), 0.82 eV higher; Al7–Mo3 (2.88 Å), 0.85 eV higher; Al11–Mo3 (2.70 Å), 0.90 eV higher; Al4–Mo3 (2.75 Å), 0.90 eV higher; and 7 more. Further pairs were relaxed only with that potential, which puts Al2–Mo2 (2.62 Å), Al8–Mo2 (6.16 Å), Al2–Mo2 (2.65 Å) and 25 more higher, though it can misrank them."]}, "run_times": {"this_property": ["Choice of a supercell: 2 s on 16 vCPUs (AMD EPYC).", "The learned potential PET-OMat, relaxations of a supercell with an antisite pair (162 atoms, 48 defect positions): 2.6 min on 16 vCPUs (AMD EPYC).", "r²SCAN relaxation in a fixed cell, 21 runs (162 atoms, 12 k-points): from 2.4 min (6 steps) to 4.1 min (10 steps) on 16 vCPUs, summing to 63 min.", "r²SCAN single point, 43 runs: from 19 s (54 atoms, 36 k-points) to 6.1 min (162 atoms, 12 k-points, spin-polarised) on 16 vCPUs, summing to 2.7 h.", "Together these used 61 vCPU-hours.", "Its runs, timed or not, include those on the perfect crystal."]}}